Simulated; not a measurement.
{"formula": "Mo2MnFe3", "space_group": "P6_3/mmc", "property": "magnetocrystalline anisotropy and orbital moments", "method": {"name": "r²SCAN with spin–orbit coupling, in the projected form, by second variation, summed by tetrahedra, without the spins' canting", "program": "dft", "known_error": "On 20 ferromagnetic metals in our tests, given their measured structures and orders, it had the measured easy direction for 16 and the anisotropy constant within a factor of two for 10, but another order can reverse its sign. r²SCAN has no unique form for spins that can tilt. On 60 random magnets with small cells, in the DFT code but with smearing, older PAW data and coarser k-meshes, the spin–orbit part in its multicollinear form, which we trust less, differed from the projected form's by a median of 21%, and had the other sign for 6."}, "notes": ["The anisotropy is for 0 K, and includes the dipolar energy. We haven't tested the orbital moments against measurements.", "The remaining notes are on the crystal's structure and ground state.", "r²SCAN puts the magnetic metals Cr, Fe and Co too low in energy beside many of their compounds, so one that has been made can seem unstable, most of all where that element is among its competing phases.", "A non-collinear magnetic order, of which none was calculated, may be lower.", "r²SCAN can give a metal moments that are too large, or that the real one lacks, and can choose the wrong order."], "caution": "The crystal's structure or ground state is in some doubt; see the notes after the results.", "values": {"anisotropy_constant_MJ_per_m3": -3.27, "anisotropy_energy_meV_per_magnetic_atom": -0.4, "easy_plane_at_right_angles_to": "c", "direction_is_clear_of_the_k_point_error": true, "field_that_turns_it_out_of_the_plane_T": 16, "spin_magnetisation_T": 0.51, "orbital_moments_μB": {"spins along c": {"Mo": -0.006, "Mn": 0.006, "Fe": 0.051}, "spins along a": {"Mo": -0.004, "Mn": 0.005, "Fe": 0.052}}}, "structure": {"cell": {"a": 4.749, "c": 7.993}, "sites": [["Mo", "4f", "1/3", "2/3", 0.0619], ["Mn", "2a", 0, 0, 0], ["Fe", "6h", 0.8296, 0.6592, 0.25]], "relaxed_in": "r²SCAN", "starting_structure": "a calculated one from the Open Quantum Materials Database"}, "ground_state": {"method": "r²SCAN", "program": "dft", "energy_above_hull_meV_per_atom": 144, "magnetic_order": "ferrimagnetic", "kind_of_order_is_decided_in_this_method": false}, "notes_on_the_results": {"notes": ["In the calculated order, spins are parallel out to 2.32 Å, and opposed in half of the Fe–Mn pairs at 2.44 Å. The real crystal's pattern can be another.", "Spin–orbit coupling is added to the collinear state by second variation. In r²SCAN the spin moments within atomic spheres are Mo 0.04; Mn 2.93; Fe 2.62 and −2.34 μB. The magnetic atoms are taken to be those of Mn and Fe.", "The spins lie in the plane at right angles to c. Along c they cost 0.398 meV per magnetic atom more, so K = −3.27 MJ/m³, to within about 0.09 from the k-points and how they are summed.", "In meV per magnetic atom, the energy along a less that along c is made of −0.284 from spin–orbit coupling in second variation with smearing, −0.018 from removing the smearing and −0.096 from the dipolar fields between the atoms (without a sample's shape). Half the change in each element's spin–orbit energy is Mo −0.268, Mn −0.080, Fe +0.067. That splits what two elements cause together equally between them, and would add up to the first part if second order were exact.", "Orbital moments are means over a site's atoms, projected on orthogonalised (Löwdin) atomic orbitals, in second variation, and positive where parallel to the atom's spin.", "As a magnet it has no easy axis, and so no magnetic hardness.", "The dipolar part is summed over the spin density of the run without spin–orbit coupling. It leaves out each atom's field on itself, taking an atom to be all the points that lie nearest to it. With touching spheres as the atoms, it would be −0.097 meV per magnetic atom, in place of −0.096.", "In its projected form, r²SCAN sees the spin density only along the direction that is being tested, so a tilt of the spins away from that direction has no exchange field. Symmetry lets the spins cant when they lie along some of these directions. The projected form leaves out the energy of that canting, which can exceed the whole anisotropy, and reverse its sign.", "The finest k-mesh has 2,560 points. The directions' energies are summed on it by tetrahedra, which have no smearing but converge more slowly with the k-mesh. The density, the spin and orbital moments and the elements' shares have a Gaussian smearing of 0.1 eV. The PAW data and the cutoff, of 561 eV, are the defaults of the DFT code.", "The remaining notes are on the crystal's structure and ground state.", "The magnetic order is undecided, since the lowest states are too close to rank with confidence.", "In its magnetic order, a distortion shifts atoms by up to 0.06 Å, which is averaged out in the structure that is given."]}, "run_times": {"this_property": ["r²SCAN single point (12 atoms, 320 k-points, spin-polarised): 34 s on 4 vCPUs (Intel Xeon).", "NumPy and SciPy, dipolar sum over the spin density: 6 s on 4 vCPUs (Intel Xeon).", "r²SCAN single point with force-theorem magnetic anisotropy, continued from the converged state (12 atoms, 320 k-points, 2,560-point k-mesh for the non-self-consistent bands, spin-polarised): 6.5 min on 4 vCPUs (Intel Xeon).", "Together these used 29 vCPU-minutes."]}}